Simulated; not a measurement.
{"formula": "SrCaAl4O8", "space_group": "Imm2", "property": "elastic stiffness", "method": {"name": "r²SCAN, from the stresses under strains of about 1% with the atoms relaxed, at 0 K", "program": "dft", "known_error": "In our tests of r²SCAN on semiconductors and insulators without moments, the bulk modulus was typically 6% from the measured one (167 crystals), and the shear modulus 4%, mostly too high (57)."}, "notes": ["The constants are the independent ones, in Voigt's notation, with x along a and y in the plane of a and b.", "The first three moduli are a polycrystal's, as Hill's means of Reuss's and Voigt's bounds, and they give the sound speeds and the Debye temperature. The hydrostatic bulk modulus is a single crystal's, in the limit of zero pressure. The minimum conductivity is Cahill's estimate of what vibrations alone would carry in the same solid fully disordered, at high temperature, and isn't the crystal's.", "An elastically stable crystal can still have unstable vibrations.", "The remaining notes are on the crystal's structure and ground state.", "The gap in r²SCAN is typically 20 to 30% too narrow, by our tests."], "structure": {"cell": {"a": 7.99, "b": 8.928, "c": 4.985}, "sites": [["Sr", "2a", 0, 0, 0], ["Ca", "2b", 0, 0.5, 0.4485], ["Al", "8e", 0.2084, 0.3336, 0.9738], ["O", "4c", 0.1969, 0, 0.5865], ["O", "4d", 0, 0.3309, 0.0776], ["O", "8e", 0.2127, 0.3308, 0.6204]], "relaxed_in": "r²SCAN", "starting_structure": "a calculated one, made by putting other elements into a structure from the Materials Project or the Crystallography Open Database and relaxing it with the learned potential PET-OMat"}, "values": {"bulk_modulus_GPa": 96.8, "shear_modulus_GPa": 54.0, "young_modulus_GPa": 137, "poisson_ratio": 0.26, "elastically_stable": true, "elastic_constants_GPa": {"C11": 166, "C12": 54.0, "C13": 44.5, "C22": 195, "C23": 75.7, "C33": 169, "C44": 60.1, "C55": 50.4, "C66": 43.7}, "density_g_per_cm3": 3.4, "hydrostatic_bulk_modulus_GPa": 95.9, "bulk_modulus_bounds_GPa": [95.9, 97.6], "shear_modulus_bounds_GPa": [53.4, 54.6], "universal_anisotropy_index": 0.13, "bulk_over_shear_modulus": 1.79, "young_moduli_along_x_y_z_GPa": [147, 154, 136], "linear_compressibilities_along_x_y_z_per_TPa": [4.21, 2.53, 3.68], "longitudinal_sound_speed_km_per_s": 7.05, "transverse_sound_speed_km_per_s": 3.99, "mean_sound_speed_km_per_s": 4.43, "debye_temperature_K": 566, "minimum_lattice_thermal_conductivity_W_per_m_K": 1.5}, "ground_state": {"method": "r²SCAN", "program": "dft", "energy_above_hull_meV_per_atom": 7, "magnetic_order": "none"}, "run_times": {"this_property": ["r²SCAN relaxation in a fixed cell for the elastic constants, 5 runs (14 atoms, 96 k-points): from 6 s (2 steps) to 9 s (5 steps) on 16 vCPUs (AMD EPYC), summing to 40 s.", "r²SCAN relaxation in a fixed cell for the elastic constants, 2 runs (14 atoms, 96 k-points): 28 s (5 steps) and 39 s (4 steps) on 4 vCPUs.", "Together these used 15 vCPU-minutes."]}}